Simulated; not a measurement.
{"formula": "ZnSbF5", "space_group": "P2_1/c", "property": "orbital make-up of the electronic states", "method": {"name": "r²SCAN, with Löwdin's projections of the states", "program": "our DFT code", "known_error": "In our tests on 61 crystals, our DFT code and VASP agreed within 0.05 eV on a centre and 1 point on a share nine times in ten, but another choice of orbitals often changes a share by 10 to 60% of itself, and typically moves a centre by 0.1 eV, or by 0.3 for an early metal's d and 0.7 for a metal's p."}, "notes": ["Our DFT code projects the states on free atoms' orbitals, made orthogonal by Löwdin's method, and our own script averages over energy, so counts and shares are approximate.", "A shell's centre is the mean energy of the middle 80% of its filled states, over all its element's atoms, and its marks are the means around their 10% and 90% points. Its count includes its share of the bonds, so a formally empty shell has one too.", "What a shell has below the lowest energy that is counted, as in the 2s bands of N, O and F, is left out, so its count can be short.", "In our tests against measurement (in arXiv:1505.05245 and arXiv:2007.11150), r²SCAN put the d states of Zn and Cd 1.6 to 3.2 eV too high.", "Energies are from the valence-band top, and states are counted down to −12 eV, or −17 for Zn 3d and Sb 5s. A shell may have gaps between its marks, so its centre is a mean and needn't be a level. Weight in a distant band can pull a mark far out, and the centre too.", "The shares of the highest filled and the lowest empty state are means over any states that are degenerate with them. Those within 0.3 eV can differ, since a flatter band nearby can outweigh that state.", "The rest of the states lies in shells that aren't named, such as most elements' outer s, or in no orbital, as between the atoms. Most metals' empty p shells aren't projected on, so their neighbours' counts and shares take in part of that weight.", "These states are calculated without spin–orbit coupling, which would split Sb 5p.", "The remaining notes are on the crystal's structure and ground state.", "The gap of a halide in r²SCAN is typically 25 to 35% too narrow, by our tests."], "caution": "The crystal's structure or ground state is in some doubt; see the notes after the results.", "structure": {"cell": {"a": 5.619, "b": 9.998, "c": 8.173, "beta": 121.73}, "sites": [["Zn", "4e", 0.0369, 0.0218, 0.3116], ["Sb", "4e", 0.4487, 0.7246, 0.6708], ["F", "4e", 0.1335, 0.6063, 0.039], ["F", "4e", 0.1982, 0.6799, 0.3926], ["F", "4e", 0.2088, 0.5679, 0.6816], ["F", "4e", 0.3111, 0.0825, 0.8497], ["F", "4e", 0.3515, 0.1484, 0.442]], "relaxed_in": "r²SCAN", "starting_structure": "a calculated one from the Alexandria database"}, "values": {"filled_shells": {"Zn 3d": {"electrons_per_atom": 10.0, "centre_eV": -4.04, "lower_mark_eV": -5.6, "upper_mark_eV": -2.1}, "Sb 5s": {"electrons_per_atom": 1.7, "centre_eV": -5.12, "lower_mark_eV": -8.8, "upper_mark_eV": -0.2}, "Sb 5p": {"electrons_per_atom": 1.1, "centre_eV": -4.26, "lower_mark_eV": -6.2, "upper_mark_eV": -0.4}, "F 2p": {"electrons_per_atom": 5.7, "centre_eV": -3.75, "lower_mark_eV": -6.1, "upper_mark_eV": -2.0}}, "shares_within_0.3_eV_of_the_valence_band_top_percent": {"F 2p": 52, "Sb 5s": 33, "Sb 5p": 10, "Zn 3d": 3, "the rest": 2}, "shares_within_0.3_eV_of_the_conduction_band_bottom_percent": {"Sb 5p": 57, "F 2p": 11, "Sb 5s": 1, "the rest": 31}, "shares_of_the_highest_filled_state_percent": {"F 2p": 52, "Sb 5s": 33, "Sb 5p": 11, "Zn 3d": 3, "the rest": 1}, "shares_of_the_lowest_empty_state_percent": {"Sb 5p": 57, "F 2p": 11, "Sb 5s": 1, "the rest": 32}}, "ground_state": {"method": "r²SCAN", "program": "our DFT code", "energy_above_hull_meV_per_atom": 35, "magnetic_order": "none"}, "notes_on_the_results": {"notes": ["The remaining notes are on the crystal's structure and ground state.", "Learned potentials relaxed some other structures of this formula and put them higher, and DFT didn't calculate them, so one may still be lower."]}, "run_times": {"this_property": ["Our DFT code, r²SCAN single point with density of states (28 atoms, 60 k-points, 480-point k-mesh for the density of states): 67 s on 16 vCPUs (AMD EPYC)."]}}